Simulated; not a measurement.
{"film": "amorphous In–Ga–Zn oxide (In:Ga:Zn = 1:2:1)", "defect": "one added H", "method": "Plane-wave PAW DFT in VASP 6.6.1, with the potentials In_d, Ga_d_GW, Zn, O and H, at 450 eV, in a periodic amorphous cell of about 72 metal atoms, made self-consistent at the one k-point (¼, ¼, ¼). Each run begins with a rough one in PBEsol, which in a charged cell gives a BRMIX warning, as it starts from neutral atoms. Every run is a single point at a structure that r²SCAN relaxed in our DFT code, in a cell that a learned potential had quenched. A defect's structure is a minimum from a search about one site. It needn't be the lowest there, nor its charge the stable one. The cell has one defect for about 100 O, and a uniform background cancels any charge. Its O are matched to the perfect film's by the least movement, which also names any vacant site, and a distance from the defect is from the nearest of that site and its H. r²SCAN and LAK are meta-GGAs, and HSE06 is a screened hybrid. A quadrupole coupling, as NMR sees it, is C_Q = eQV_zz/h, where V_zz is the largest principal value in size of the electric field gradient at the nucleus, with the atoms at rest and no spin. η is that tensor's asymmetry, from 0 to 1, and near 1 the sign of C_Q means little. Q is 2.85783 for ²H, −25.58 for ¹⁷O, 772 for ¹¹⁵In, 107 for ⁷¹Ga and 122 for ⁶⁷Zn, in mb (Pyykkö, Mol. Phys. 116, 1328, 2018), the last good to 8%. The cores are frozen, so their polarisation is left out. The atoms described are any H, any hydroxyl's O, the nearest metal to any H on metal and, where electrons are trapped, the nearby metal or pair of metals whose spheres gain most s electrons in r²SCAN. Beside an H, those must also match the metals that hold the electrons in our DFT code. If that leaves no O or no metal, the most changed one is added, which is that within 4 Å whose 1s level the defect moves most, up or down. In, Ga and Zn count as bonded to O within 2.65, 2.35 and 2.5 Å, and to H within 2.45, 2.2 and 2.25, and H to O within 1.3.", "film's_making": "The film is modelled by 8 cubic, periodic and stoichiometric cells of 171 atoms, with no surface and no hydrogen of their own. A learned potential cooled each from a melt, at 10 K/ps from 1,900 to 700 K, at no pressure. r²SCAN relaxed the cells to zero pressure, though a cube keeps a shear stress of about 1 GPa, and aged them: it put a vacancy (neutral, and +2) or a proton at each O, or a hydride beside each metal atom, relaxed, undid that and relaxed again, and kept any form that was over 0.04 eV lower with no O–O or metal–metal bond. A wider search can still find lower ones. A sputtered or ALD film isn't made so, and its structure may differ.", "known_errors": "Against PySCF's r²SCAN with all electrons in 11 small molecules, the gradients at In, Ga and Zn were on average 10 to 12% too small with the usual potentials, and 2 to 4% with semicore ones, which free the next s and p shells. With either they were about 4% too small at O, and 3% too large at H. In four cells of amorphous InGaZnO₄, semicore potentials raised In's by 10%, Ga's by 9% and Zn's by 4%. No value here is corrected for that. In five defects' cells with the usual potentials, a cutoff of 600 eV or four k-points moved an element's in r²SCAN by under 1% on average. No larger cell was tried, and no second code has repeated a film.", "lab_check": "Against seven measured couplings of Zn, Ga and O in crystalline oxides and hydroxides, r²SCAN's median miss was 20%, which misses our bar of 15%, LAK's 20% and HSE06's 18%. r²SCAN's were 20 to 26% too small at three Ga, 43% at the one Zn, and up to 17% too large at three O. With semicore potentials, which we tried afterwards, its median miss was 18%. We found none at In or H, or in a film.", "series": "Quadrupole couplings: added H atoms in amorphous In–Ga–Zn oxide (In:Ga:Zn = 1:2:1)", "cell": {"name": "cell 6, site 110", "atoms_with_no_defect": "In18 Ga36 Zn18 O99", "side_Å": 13.02, "film's_density_g/cm³": 5.66}, "charge": "−1", "hydrogen_is": "a hydroxyl", "atoms_within_4_Å_of_the_defect_or_described_below,_by_their_numbers_in_this_cell,_xyz_in_Å": "H 171: 0.00 0.00 0.00; O 100: 0.38 0.87 -0.17; O 94: -1.51 0.05 1.18; Ga 37: -0.89 1.81 1.20; Ga 20: -0.85 -1.66 1.53; O 109: 0.11 -2.47 0.15; In 5: 0.02 1.10 -2.25; Ga 29: 1.83 -1.82 -0.37; O 93: 1.24 -1.08 -2.12; In 8: 2.85 0.67 0.00; O 80: 0.38 1.86 2.60; O 110: -1.79 0.17 -2.70; O 148: 2.11 1.69 -1.88; O 72: 0.32 -1.51 2.92; O 128: -0.75 3.22 0.07; In 1: -3.42 -0.46 0.38; O 117: -2.76 -2.01 -1.03; O 82: -3.21 1.75 -0.44; O 162: -2.56 -2.21 1.66; Ga 41: -2.45 -1.50 -2.77", "about_this_form": ["Its H is bonded as at charge +1, and metals nearby trap the two further electrons. Except in Ga-rich films with no In, such forms nearly always lie over their site's form at +1 in HSE06, even with the Fermi level at the conduction edge.", "The film doesn't go back once this defect is undone, so its changes include a lasting rearrangement."], "nuclei": [{"nucleus": "²H of atom 171", "is": "a hydroxyl's H", "neighbours_(and_how_many_O_each_metal_has)": "nearest O at 0.964 and 1.92 Å; its O has Ga at 2.09 Å (5 O), In at 2.13 Å (6 O), In at 2.48 Å (5 O)", "C_Q_MHz": {"r²SCAN": 0.296, "LAK": 0.297, "HSE06": 0.299}, "η": {"r²SCAN": 0.04, "LAK": 0.04, "HSE06": 0.04}}, {"nucleus": "¹⁷O of atom 100", "is": "a hydroxyl's O", "neighbours_(and_how_many_O_each_metal_has)": "Ga at 2.09 Å (5 O), In at 2.13 Å (6 O), In at 2.48 Å (5 O); H at 0.964 Å", "from_the_defect_Å": 0.96, "in_the_perfect_film": "Ga at 1.81 Å (4 O), In at 2.01 Å (5 O), Zn at 2.48 Å (5 O)", "moved_from_there_Å": 2.77, "in_the_perfect_film_in_r²SCAN": {"C_Q_MHz": -4.47, "η": 0.78}, "C_Q_MHz": {"r²SCAN": -5.62, "LAK": -6.01, "HSE06": -5.62}, "η": {"r²SCAN": 0.76, "LAK": 0.7, "HSE06": 0.77}}, {"nucleus": "¹¹⁵In of atom 8", "is": "a metal with a share of the trapped electrons", "neighbours": "O at 2.16, 2.24, 2.26, 2.48 and 2.49 Å; nearest metal Ga at 2.72 Å", "from_the_defect_Å": 2.92, "in_the_perfect_film": "O at 2.01, 2.09, 2.13, 2.16 and 2.27 Å; nearest metal Ga at 3.10 Å", "moved_from_there_Å": 0.41, "s_electrons_gained_in_r²SCAN": 0.1, "in_the_perfect_film_in_r²SCAN": {"C_Q_MHz": -153, "η": 0.15}, "C_Q_MHz": {"r²SCAN": -262, "LAK": -275, "HSE06": -281}, "η": {"r²SCAN": 0.21, "LAK": 0.22, "HSE06": 0.22}}, {"nucleus": "⁷¹Ga of atom 29", "is": "a metal with a share of the trapped electrons", "neighbours": "O at 1.92, 1.92 and 1.99 Å; nearest metal In at 2.72 Å", "from_the_defect_Å": 2.61, "in_the_perfect_film": "O at 1.81, 1.87, 1.89 and 1.94 Å; nearest metal Zn at 2.98 Å", "moved_from_there_Å": 0.31, "s_electrons_gained_in_r²SCAN": 0.1, "in_the_perfect_film_in_r²SCAN": {"C_Q_MHz": 18.3, "η": 0.44}, "C_Q_MHz": {"r²SCAN": 24.0, "LAK": 24.6, "HSE06": 24.6}, "η": {"r²SCAN": 0.64, "LAK": 0.69, "HSE06": 0.64}}], "other_atoms_within_4_Å": {"columns": "the atom (and its neighbours), its distance from the defect in Å, C_Q in MHz in the perfect film in r²SCAN, the same here in r²SCAN, LAK and HSE06, and η here in r²SCAN", "rows": ["O 94 (InGa2) 1.92 -3.80 5.31 5.02 5.47 0.60", "Ga 37 (5 O, was 4 O) 2.34 12.1 -23.9 -24.2 -24.8 0.25", "Ga 20 (4 O) 2.41 10.5 -15.8 -15.8 -16.5 0.88", "O 109 (Ga2Zn) 2.48 5.50 5.86 5.49 6.04 0.27", "In 5 (6 O, was 5 O) 2.51 -323 231 228 241 0.46", "O 93 (InGa2Zn) 2.69 2.50 3.25 3.05 3.37 0.55", "O 80 (InGa2) 3.22 5.91 5.98 5.53 6.22 0.12", "O 110 (InGaZn) 3.25 -4.91 -4.50 -4.19 -4.76 0.94", "O 148 (In2GaZn, was In2Ga) 3.29 5.89 -3.34 -3.23 -3.38 0.78", "O 72 (InGaZn) 3.30 6.19 5.72 5.26 5.95 0.43", "O 128 (InGaZn) 3.31 3.79 4.91 4.57 5.12 0.24", "In 1 (6 O) 3.47 199 283 280 296 0.55", "O 117 (InGa2) 3.56 5.80 5.91 5.53 6.11 0.13", "O 82 (In2Zn2) 3.68 1.69 1.53 1.41 1.62 0.49", "O 162 (InGa2) 3.77 5.34 5.15 4.79 5.35 0.67", "Ga 41 (4 O) 4.00 14.4 12.9 12.9 13.4 0.75"]}, "run_times": ["r²SCAN ground state, with core levels and field gradients, in VASP, 2 runs (171 to 172 atoms): 790 to 1,251 s each on 16 vCPUs (AMD EPYC, Intel Xeon).", "LAK ground state, with core levels and field gradients, in VASP (172 atoms): 978 s on 16 vCPUs (AMD EPYC).", "HSE06 ground state, with core levels and field gradients, in VASP (172 atoms): 3,761 s on 16 vCPUs (AMD EPYC)."]}